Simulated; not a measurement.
{"material": "amorphous Si₆₂Y₃₈ oxide", "family": "silicate glasses and oxynitrides", "design": {"base": "Si", "second": "Y", "second_percent": 38, "third": null, "third_percent": 0, "fourth": null, "fourth_percent": 0, "nitrogen": 0}, "nominal_atomic_percent": {"O": 64.41, "Si": 22.06, "Y": 13.52}, "method": "One cell of this glass, which learned potentials quenched from the melt and DFT then relaxed. One cell's values scatter about the glass's. Springs kept the hot anions from pairing. So fast a quench leaves more disorder than a real glass has, and the composition may really crystallise or unmix. VASP then calculated the cells in r²SCAN+rVV10 at one k-point, without spin. A cell counts as relaxed if no force is over 0.15 eV/Å. A learned potential proposes how the ions follow a strain or a field, and directions in which it slides are pinned. That can leave one cell's modulus a fifth too high. The moduli are Voigt's averages, an upper bound. Neighbours are counted within 1.32 times the cation's usual distance to its three nearest anions, and their means are over the cations. The mean bond length averages each kind of bond's median. The formation energy is from the elements' crystals and molecules, whose runs had their own cutoff and k-meshes, with no correction. The electrons' responses are plain r²SCAN's. The spectrum is of independent electrons on a finer mesh, with the empty bands raised by HSE06's shift. Tauc's line is fitted where α is 30,000 to 200,000 per cm, and no gap is given where it ends well below the cells' lowest transitions. The index is at 633 nm, from ε∞ in a finite field, with that spectrum's dispersion.", "check_against_measurements": {"summary": "Against measurements on dense films and bulk glasses of oxides and oxynitrides, this method's mean error, and its root-mean-square error in a change, were: density 1% low and 5% (45 cases); Young's modulus 18% low and 21% (29 cases); index 1% high and 3% (34 cases); dielectric constant κ 3% low and 37% (76 cases); Tauc gap 13% low and 23% (31 cases, and 1 with no value). Over amorphous materials of all sorts, they were 1% high and 2% for 50 bond lengths, and 1% high and 13% for 53 coordination numbers. No formation energy or thermal conductivity was compared.", "properties": {"density": {"bar": "met", "least_change_taken_as_resolved": "12%"}, "Young's modulus": {"bar": "missed, with an error in a change of 21% (23% among films), against a bar of 11% and 64% for predicting no change", "least_change_taken_as_resolved": "26%"}, "refractive index": {"bar": "missed, with an error in a change of 4.1% among films, against a bar of 3.5% and 19% for predicting no change", "least_change_taken_as_resolved": "7%"}, "dielectric constant κ": {"bar": "missed, with an error in a change of 37% (45% among films), against a bar of 15% and 90% for predicting no change", "least_change_taken_as_resolved": "57%"}, "Tauc gap": {"bar": "missed, with an error in a change of 23%, against a bar of 9% and 39% for predicting no change", "least_change_taken_as_resolved": "26%"}, "mean bond length": {"bar": "missed, with an error in a change of 2.7% among films, against a bar of 2% and 22% for predicting no change", "least_change_taken_as_resolved": "4%"}, "mean coordination number": {"bar": "missed, with an error in a change of 13% (15% among films), against a bar of 10% and 69% for predicting no change", "least_change_taken_as_resolved": "17%"}}}, "atoms_in_the_cell": {"O": 65, "Si": 22, "Y": 14}, "density_g_per_cm3": 3.525, "youngs_modulus_gpa": 65.1, "mean_coordination": 4.694, "mean_bond_length_angstrom": 1.944, "formation_energy_ev_per_atom": -3.316, "static_dielectric_constant": 9.382, "refractive_index": 1.694, "tauc_gap_ev": 6.174, "bulk_modulus_gpa": 67.184, "shear_modulus_gpa": 24.318, "electronic_dielectric_constant": 2.822, "hse06_gap_between_levels_at_gamma_ev": 5.736, "failures": [], "structure_from_the_learned_potential": {"cubic_cell_side_angstrom": 11.101, "positions_angstrom": {"O": [[8.555, 8.435, 5.51], [1.741, 3.593, 5.613], [4.212, 1.05, 10.816], [5.633, 9.325, 0.471], [6.612, 5.03, 4.099], [2.244, 10.79, 6.08], [4.881, 5.836, 5.942], [4.567, 10.488, 2.645], [5.86, 1.656, 2.967], [6.129, 3.781, 1.333], [0.696, 1.242, 4.797], [4.054, 4.032, 8.042], [5.579, 11.054, 5.075], [1.92, 6.66, 1.519], [3.199, 3.661, 1.405], [8.064, 5.492, 0.929], [6.978, 9.775, 8.941], [0.964, 4.478, 0.471], [0.034, 7.609, 4.937], [9.533, 10.165, 9.958], [6.459, 7.287, 7.6], [1.699, 0.7, 0.589], [7.932, 4.516, 7.519], [4.471, 8.4, 6.265], [1.909, 8.809, 8.334], [6.611, 8.837, 2.883], [4.116, 7.977, 2.236], [7.024, 1.356, 0.541], [6.952, 4.305, 9.933], [0.356, 2.278, 2.148], [8.44, 10.637, 3.531], [5.359, 3.327, 5.811], [9.951, 3.617, 4.284], [10.777, 1.208, 7.867], [10.596, 5.876, 9.706], [1.344, 4.881, 3.204], [10.291, 0.207, 1.222], [10.892, 8.759, 0.681], [9.528, 8.222, 8.041], [8.774, 10.5, 7.569], [2.278, 2.671, 10.082], [0.047, 3.579, 8.39], [4.19, 6.651, 8.388], [10.406, 5.88, 1.988], [9.063, 1.0, 5.699], [10.788, 1.973, 10.512], [6.253, 2.485, 8.187], [10.937, 10.279, 6.072], [2.665, 9.214, 10.929], [9.169, 8.108, 3.01], [8.409, 9.548, 1.072], [2.275, 0.156, 9.191], [10.752, 5.929, 7.115], [9.136, 6.099, 4.81], [8.2, 2.666, 2.482], [3.51, 1.283, 4.131], [8.087, 7.881, 9.963], [1.219, 9.934, 3.615], [1.823, 5.478, 8.27], [3.284, 5.076, 10.355], [3.97, 1.576, 7.257], [4.353, 9.69, 8.952], [8.717, 2.487, 9.018], [4.063, 4.552, 3.784], [5.624, 6.141, 0.255]], "Si": [[5.223, 9.13, 2.031], [9.913, 0.253, 6.837], [2.421, 3.91, 0.034], [0.836, 5.467, 1.796], [0.246, 1.392, 0.834], [8.14, 9.33, 2.643], [8.562, 9.251, 8.944], [7.484, 3.495, 8.633], [4.995, 7.07, 6.938], [9.849, 9.959, 0.425], [3.354, 5.296, 8.745], [10.307, 2.332, 9.032], [2.758, 9.639, 9.407], [5.265, 4.668, 4.859], [0.219, 5.222, 8.472], [6.781, 2.301, 1.79], [2.694, 1.118, 10.455], [4.877, 0.603, 3.709], [1.09, 10.773, 4.942], [4.926, 2.871, 7.293], [9.569, 7.641, 4.516], [6.701, 4.923, 0.299]], "Y": [[1.795, 1.928, 6.812], [4.069, 5.743, 1.915], [2.328, 2.928, 3.463], [5.993, 0.067, 10.371], [5.873, 7.913, 9.806], [0.338, 8.229, 7.082], [8.499, 4.782, 3.086], [1.886, 8.852, 1.75], [7.602, 10.385, 5.537], [9.592, 6.89, 0.156], [8.407, 6.502, 6.989], [4.18, 10.423, 6.788], [0.186, 5.044, 5.052], [9.796, 1.619, 3.607]]}}, "structure_relaxed_by_dft": {"cubic_cell_side_angstrom": 11.099, "positions_angstrom": {"O": [[8.593, 8.47, 5.496], [1.745, 3.595, 5.63], [4.227, 1.053, 10.821], [5.634, 9.298, 0.47], [6.57, 5.022, 4.011], [2.235, 10.808, 6.118], [4.913, 5.813, 5.924], [4.591, 10.477, 2.641], [5.856, 1.658, 2.99], [6.119, 3.748, 1.299], [0.7, 1.258, 4.802], [3.999, 4.003, 7.991], [5.579, 11.017, 5.081], [1.933, 6.64, 1.524], [3.193, 3.641, 1.404], [8.044, 5.502, 0.943], [6.972, 9.785, 8.933], [0.973, 4.47, 0.458], [0.055, 7.592, 4.918], [9.54, 10.171, 9.954], [6.432, 7.38, 7.512], [1.708, 0.73, 0.605], [7.921, 4.554, 7.497], [4.281, 8.342, 6.245], [1.888, 8.793, 8.368], [6.621, 8.813, 2.877], [4.121, 7.954, 2.259], [7.047, 1.311, 0.586], [6.962, 4.335, 9.918], [0.338, 2.297, 2.157], [8.438, 10.644, 3.53], [5.382, 3.306, 5.798], [9.956, 3.639, 4.287], [10.797, 1.212, 7.885], [10.575, 5.871, 9.715], [1.333, 4.862, 3.201], [10.299, 0.208, 1.226], [10.89, 8.755, 0.69], [9.54, 8.25, 8.024], [8.775, 10.527, 7.582], [2.292, 2.665, 10.058], [0.07, 3.588, 8.398], [4.224, 6.61, 8.373], [10.405, 5.877, 1.975], [9.074, 1.027, 5.712], [10.786, 1.985, 10.52], [6.256, 2.518, 8.188], [10.934, 10.288, 6.071], [2.664, 9.217, 10.959], [9.179, 8.109, 2.992], [8.405, 9.556, 1.062], [2.283, 0.146, 9.205], [10.732, 5.932, 7.119], [9.12, 6.114, 4.818], [8.194, 2.682, 2.504], [3.502, 1.259, 4.14], [8.076, 7.871, 9.922], [1.246, 9.936, 3.638], [1.815, 5.512, 8.267], [3.295, 5.056, 10.332], [4.001, 1.542, 7.258], [4.347, 9.653, 8.957], [8.729, 2.523, 9.003], [4.028, 4.514, 3.798], [5.602, 6.134, 0.259]], "Si": [[5.228, 9.106, 2.033], [9.926, 0.27, 6.847], [2.432, 3.9, 0.025], [0.839, 5.454, 1.79], [0.245, 1.404, 0.843], [8.141, 9.332, 2.637], [8.564, 9.271, 8.928], [7.49, 3.525, 8.617], [4.958, 7.07, 6.899], [9.855, 9.963, 0.424], [3.348, 5.281, 8.726], [10.317, 2.344, 9.037], [2.753, 9.624, 9.429], [5.261, 4.64, 4.838], [0.213, 5.234, 8.478], [6.782, 2.291, 1.809], [2.707, 1.118, 10.46], [4.876, 0.588, 3.718], [1.102, 10.79, 4.958], [4.931, 2.857, 7.28], [9.584, 7.646, 4.5], [6.687, 4.922, 0.297]], "Y": [[1.827, 1.945, 6.849], [4.077, 5.721, 1.946], [2.306, 2.903, 3.477], [6.008, 0.062, 10.389], [5.859, 7.912, 9.788], [0.361, 8.22, 7.07], [8.504, 4.799, 3.085], [1.887, 8.823, 1.779], [7.623, 10.407, 5.54], [9.568, 6.898, 0.163], [8.396, 6.549, 6.994], [4.172, 10.383, 6.789], [0.2, 5.048, 5.063], [9.794, 1.639, 3.622]]}}, "run_times": ["melt and quench on the learned potential PET-MAD-S 1.6 (with VASP's single points, to correct its pressure), 6 runs (101 to 104 atoms): 5,848 to 7,260 s each on 4 vCPUs (AMD EPYC).", "r²SCAN+rVV10 relaxation in VASP, 6 runs (101 to 104 atoms): 310 to 697 s each on 16 vCPUs (AMD EPYC, Intel Xeon).", "r²SCAN response to a field in VASP, 4 runs (101 to 104 atoms): 785 to 3,146 s each on 16 vCPUs (AMD EPYC, Intel Xeon).", "r²SCAN+rVV10 force constants in VASP, 4 runs (101 to 104 atoms): 428 to 720 s each on 16 vCPUs (AMD EPYC, Intel Xeon).", "r²SCAN+rVV10 elastic constants in VASP, 6 runs (101 to 104 atoms): 620 to 1,858 s each on 16 vCPUs (AMD EPYC, Intel Xeon).", "HSE06 levels in VASP, 4 runs (101 to 104 atoms): 179 to 413 s each on 16 vCPUs (AMD EPYC, Intel Xeon).", "r²SCAN optical spectrum in VASP, 4 runs (101 to 104 atoms): 602 to 915 s each on 16 vCPUs (AMD EPYC, Intel Xeon).", "r²SCAN response to a field in VASP (again, by damped steps, as the Born charges had missed their sum rule) (104 atoms): 1,609 s on 16 vCPUs (Intel Xeon)."]}